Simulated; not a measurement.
{"formula": "GaSiAsS", "space_group": "P3m1", "property": "relaxed structure and formation energy", "method": {"name": "r²SCAN+rVV10", "program": "dft", "known_error": "On layered crystals in our tests, it missed measured formation enthalpies by 0.08 eV per atom and volumes by 1.9% on average. Its competing phases and elements may have used any of our builds. Put on one zero, their energies agreed within 0.13 meV per atom in nine of ten, but about one magnetic run in fifty ended in another state."}, "notes": ["A learned potential took the relaxation's first steps, and DFT finished it. No distortion of lower symmetry was looked for, except any that an order of spins or orbitals brings, so the crystal may be unstable against one.", "The hull is built from a list of measured and predicted phases of these elements, in the same method. Most of those were relaxed by a learned potential and then loosely by DFT, which in a few left the potential's cell as it was.", "Our list of phases has no other structure of this formula, so none was compared.", "The gap in r²SCAN+rVV10 is typically 20 to 30% too narrow, by our tests."], "structure": {"cell": {"a": 3.645, "c": 7.796}, "sites": [["Ga", "1a", 0, 0, 0], ["Si", "1a", 0, 0, 0.306], ["As", "1b", "1/3", "2/3", 0.4453], ["S", "1c", "2/3", "1/3", 0.8679]], "relaxed_in": "r²SCAN+rVV10", "before_relaxation": {"source": "a calculated one from the Alexandria database", "space_group": "P3m1", "cell": {"a": 3.684, "c": 8.608}, "sites": [["Ga", "1a", 0, 0, 0], ["Si", "1a", 0, 0, 0.28], ["As", "1b", "1/3", "2/3", 0.4085], ["S", "1c", "2/3", "1/3", 0.8784]]}}, "values": {"formation_energy_eV_per_atom": -0.421, "energy_above_hull_meV_per_atom": 82, "cohesive_energy_eV_per_atom": 3.92, "band_gap_eV": 1.33, "gap_is_direct": false, "least_direct_gap_eV": 1.72, "density_g_per_cm3": 3.79, "volume_Å3_per_atom": 22.42, "magnetic_order": "none", "dimensions_of_bonding": 2, "is_polar": true, "nearest_neighbours_Å": {"Ga–S": 2.34, "Si–As": 2.37}, "neighbours": {"Ga": "3 S at 2.34 Å and 1 Si at 2.39 Å [GaS₃Si tetrahedron, angles 102 to 116°]", "Si": "3 As at 2.37 Å and 1 Ga at 2.39 Å [SiAs₃, with angles of 101°]", "As": "3 Si at 2.37 Å", "S": "3 Ga at 2.34 Å"}, "shortest_distances_of_other_pairs_Å": {"Ga–Ga": 3.64, "Si–Si": 3.64}, "lowest_mixture_of_other_formulas": [{"formula": "GaAs", "space_group": "F-43m", "share_of_atoms": 0.5, "formation_energy_eV_per_atom": -0.441, "structure_is_from": "the Materials Project"}, {"formula": "SiS2", "space_group": "P2_1/c", "share_of_atoms": 0.375, "formation_energy_eV_per_atom": -0.753, "structure_is_from": "the Materials Project"}, {"formula": "Si", "share_of_atoms": 0.125}], "energy_above_that_mixture_meV_per_atom": 82}, "notes_on_the_results": {"notes": ["Through its 3 S, Ga shares corners with 6 Ga (Ga–S–Ga 102°). Through its 3 As, Si shares corners with 6 Si (Si–As–Si 101°).", "The strongest bonds, judged by their lengths, form layers, and the shortest contact between those is As–S at 3.91 Å.", "The formation energy is relative to α-Ga, diamond Si, grey As and orthorhombic S₈.", "The SiS₂ in the mixture lies 7 meV per atom below a measured form, which is in space group Ibam (COD 1010272).", "No moments survive from a start with parallel spins.", "The band gap is indirect, from A to L. The least direct gap lies at A."]}, "run_times": {"relaxation_and_ground_state": ["The learned potential PET-MAD, first guess at the structure, which DFT may not use (4 atoms): 13 s on 4 vCPUs (AMD EPYC).", "r²SCAN+rVV10 single point (4 atoms, 144 k-points, spin-polarised): 6 s on 4 vCPUs (AMD EPYC).", "r²SCAN+rVV10 relaxation, 2 runs (4 atoms): 13 s (500 k-points, 3 steps) and 15 s (144 k-points, 8 steps) on 4 vCPUs (AMD EPYC).", "r²SCAN+rVV10 single point with band energies, 2 runs (4 atoms, 144 k-points): 7 s (bands at 19 k-points) and 11 s (bands at 71 k-points) on 4 vCPUs (AMD EPYC).", "Together these used 4.3 vCPU-minutes."]}}